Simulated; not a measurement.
{"formula": "Gd7Rh3", "space_group": "P6_3mc", "property": "Bader charges", "method": {"name": "r²SCAN, with Bader's analysis of the density", "program": "our DFT code", "known_error": "In our tests on over 100 crystals, our DFT code's and VASP's mean charges of an element differed by 0.01 e in the median, and by about 0.3 e at most, in perchlorates, where our DFT code's match a calculation with all the electrons."}, "notes": ["Sites are numbered by element in the order of the structure's list, and are given only where an element's atoms differ by 0.05 e or more.", "A Bader charge is not an oxidation state: in a salt it's usually smaller, and in an alloy it also counts how the atoms share the space.", "Our own script averages the atoms' charges, and gives any maximum of the density on a bond between two like atoms of a non-metal or metalloid to those atoms.", "Electrons between the atoms, as in an electride, count as an atom's unless the density has a maximum there.", "The remaining notes are on the crystal's structure and ground state.", "r²SCAN can choose the wrong magnetic order in a metal."], "structure": {"cell": {"a": 9.865, "c": 6.255}, "sites": [["Gd", "2b", "1/3", "2/3", 0], ["Gd", "6c", 0.1284, 0.8716, 0.2152], ["Gd", "6c", 0.4614, 0.5386, 0.5249], ["Rh", "6c", 0.188, 0.812, 0.7683]], "relaxed_in": "r²SCAN", "starting_structure": "a calculated one from the Open Quantum Materials Database"}, "values": {"mean_charges_e": {"Gd": 0.95, "Rh": -2.22}, "charges_of_unlike_sites_e": {"Gd1": 0.92, "Gd2": 1.09, "Gd3": 0.83}, "mean_basin_volumes_Å3": {"Gd": 23.9, "Rh": 32.1}}, "ground_state": {"method": "r²SCAN", "program": "our DFT code", "energy_above_hull_meV_per_atom": 0, "magnetic_order": "ferromagnetic"}, "run_times": {"this_property": ["Our DFT code, r²SCAN single point with Bader charges (20 atoms, 200 k-points, spin-polarised): 5.4 min on 16 vCPUs (AMD EPYC)."]}}